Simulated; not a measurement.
{"formula": "Y2FeRuSi2", "space_group": "P-4m2", "property": "plasma frequency and Fermi velocity", "method": {"name": "r²SCAN", "program": "The DFT code and BoltzTraP2 26.3.1", "known_error": "In our tests on 28 metals, its plasma frequencies missed the measured ones by 13% in the median and were mostly too high, most of all in the magnets Fe and FeSn, at 1.7 and 2.6 times the measured."}, "notes": ["BoltzTraP2 interpolated the bands from 413 irreducible k-points. The sums over the Fermi surface are at 300 K, without spin–orbit coupling, averaged over magnetic domains. The plasma frequency is Drude's, unscreened. All electrons are taken to have one mean free path λ, which isn't calculated. Correlations that make electrons heavier are left out.", "These are the figures of the magnetic order that is given, and can change much with that order.", "The remaining notes are on the crystal's structure and ground state.", "r²SCAN puts the magnetic metals Cr, Fe and Co too low in energy beside many of their compounds, so one that has been made can seem unstable, most of all where that element is among its competing phases.", "r²SCAN can give a metal moments that are too large, or that the real one lacks, and can choose the wrong order."], "caution": "The crystal's structure or ground state is in some doubt; see the notes after the results.", "values": {"plasma_frequency_eV": 1.89, "rms_fermi_velocity_1e5_m_per_s": 2.35, "resistivity_times_mean_free_path_1e-16_ohm_m2": 35.4, "lowest_plasma_frequency_eV": 1.83, "highest_plasma_frequency_eV": 2.01, "resistivity_times_mean_free_path_along_best_axis_1e-16_ohm_m2": 35.2, "resistivity_times_mean_free_path_along_worst_axis_1e-16_ohm_m2": 35.5, "spin_polarisation_of_current_percent": 26}, "structure": {"cell": {"a": 3.965, "c": 7.079}, "sites": [["Y", "2g", 0, 0.5, 0.3324], ["Fe", "1a", 0, 0, 0], ["Ru", "1b", 0.5, 0.5, 0], ["Si", "2g", 0, 0.5, 0.7984]], "relaxed_in": "r²SCAN", "starting_structure": "a calculated one from the Open Quantum Materials Database"}, "ground_state": {"method": "r²SCAN", "program": "dft", "energy_above_hull_meV_per_atom": 72, "magnetic_order": "ferrimagnetic"}, "notes_on_the_results": {"notes": ["The plasma frequency is 1.83 eV in the ab plane and 2.01 along c, with a root mean square of 1.89.", "The resistivity times λ is 35.5 × 10⁻¹⁶ Ω m² in the ab plane and 35.2 along c, with a harmonic mean of 35.4.", "The mean plasma frequency is 1.50 eV for the majority spin and 1.15 eV for the minority spin, which add in squares. In these sums the two spins have 0.25 and 0.21 states per eV and atom, with root-mean-square velocities of 2.52 and 2.12 × 10⁵ m/s. With one relaxation time, the current's spin polarisation is 26%, in favour of the majority spin.", "The remaining notes are on the crystal's structure and ground state.", "In its magnetic order, a distortion shifts atoms by up to 0.04 Å, which is averaged out in the structure that is given."]}, "run_times": {"this_property": ["r²SCAN single point with band energies, 5 runs (12 atoms, 400 k-points, spin-polarised): from 53 s (bands at 70 k-points) to 1.7 min (bands at 320 k-points) on 16 vCPUs (AMD EPYC), summing to 6.1 min.", "BoltzTraP2, band interpolation and Boltzmann transport, 3 runs (12 atoms, 18 bands): from 5 s (413 irreducible k-points) to 6 s (175 irreducible k-points) on 4 vCPUs (AMD EPYC), summing to 17 s.", "Together these used 98 vCPU-minutes."]}}